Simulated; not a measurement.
{"formula": "YSiS3", "space_group": "P2_1/c", "property": "electronic permittivity and Born charges", "method": {"name": "HSE06 perturbation theory, with the ions held, on the structure from r²SCAN", "program": "dft", "known_error": "In our tests of HSE06 on 19 crystals without moments, the electronic permittivity was typically 2% from the measured one, and at worst 35% too low."}, "notes": ["The indices and the reflectance, at normal incidence, hold well below the gap and above the vibrations, and the polarisability is by Clausius and Mossotti's relation. A single permittivity is a mean over directions, and the single index and the reflectance follow from the mean electronic permittivity. The principal indices are listed lowest first, and the birefringence is their spread.", "Tensors have x along a and y in the plane of a and b, and a Born tensor is that of the atom at its site's listed position, with a row for each direction of the field. An element's sites are numbered in the structure's order.", "The structure's stability wasn't tested in HSE06.", "The remaining notes are on the crystal's structure and ground state.", "The gap in r²SCAN is typically 20 to 30% too narrow, by our tests."], "structure": {"cell": {"a": 6.489, "b": 7.182, "c": 10.977, "beta": 123.32}, "sites": [["Y", "4e", 0.2095, 0.1255, 0.2532], ["Si", "4e", 0.148, 0.6059, 0.067], ["S", "4e", 0.0684, 0.1767, 0.9247], ["S", "4e", 0.2817, 0.6901, 0.9382], ["S", "4e", 0.4164, 0.0221, 0.765]], "relaxed_in": "r²SCAN", "starting_structure": "a calculated one from the Alexandria database"}, "values": {"electronic_permittivity": 5.97, "refractive_index": 2.44, "principal_refractive_indices": [2.431, 2.443, 2.458], "birefringence": 0.028, "reflectance_below_the_gap": 0.176, "electronic_polarisability_Å3_per_formula_unit": 15.9, "electronic_permittivity_tensor": [[5.91, 0, 0], [0, 6.04, 0], [0, 0, 5.97]], "born_charges_e": [{"site": "Y", "mean": 3.98, "tensor": [[4.08, -0.1, -0.1], [-0.04, 4.1, -0.1], [0.22, -0.61, 3.76]]}, {"site": "Si", "mean": 2.08, "tensor": [[2.18, -0.47, -0.02], [-0.64, 2.02, -0.49], [-0.38, -0.17, 2.05]]}, {"site": "S1", "mean": -2.08, "tensor": [[-1.88, 0.14, 0.48], [0.16, -2.46, -0.35], [0.53, -0.31, -1.89]]}, {"site": "S2", "mean": -1.96, "tensor": [[-2.11, 0.35, 0.09], [0.26, -1.52, 0.11], [0.05, -0.07, -2.25]]}, {"site": "S3", "mean": -2.03, "tensor": [[-2.28, 0.43, -0.45], [0.58, -2.14, -0.56], [-0.41, -0.5, -1.67]]}]}, "ground_state": {"method": "r²SCAN", "program": "dft", "energy_above_hull_meV_per_atom": 32, "magnetic_order": "none"}, "run_times": {"this_property": ["HSE06 single point (20 atoms, 12 k-points): 33 s on 16 vCPUs (Intel Xeon).", "HSE06 DFPT permittivity and Born charges with their ground state (20 atoms, 12 k-points, further k-points of its own for the field's response): 92 s on 32 vCPUs (Intel Xeon).", "Together these used 58 vCPU-minutes."]}}